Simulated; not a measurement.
{"formula": "Sc8Zn2In", "space_group": "C2/m", "property": "magnetic ordering temperature, exchange couplings and magnons", "method": {"name": "r²SCAN linear response, with a classical Monte Carlo", "program": "The DFT code and UppASD 6.0.2"}, "notes": ["The spins are turned slightly, with all the electrons free to relax, and the energy is mapped on E = −Σ J e·e over pairs of unit vectors, so a positive J favours parallel spins.", "The response is on a k-mesh of 384 points, with 122 empty bands and a smearing of 0.1 eV.", "The model leaves out anisotropy, which can hold a collinear order against a small gain.", "The Curie–Weiss temperature is much rougher than an ordering temperature, and can have the wrong sign where couplings compete.", "A coupling's neighbours are the number of such pairs that an atom of its first site has, on average.", "An element's sites are numbered as they come in the structure."], "caution": "Some of these results are doubtful; see the notes after them.", "structure": {"cell": {"a": 15.137, "b": 4.744, "c": 7.597, "beta": 117.36}, "sites": [["Sc", "4i", 0.1059, 0, 0.4655], ["Sc", "4i", 0.1875, 0, 0.9601], ["Sc", "4i", 0.3429, 0, 0.781], ["Sc", "4i", 0.4422, 0, 0.2707], ["Zn", "4i", 0.2885, 0, 0.3714], ["In", "2a", 0, 0, 0]], "relaxed_in": "r²SCAN", "starting_structure": "a calculated one from the Alexandria database"}, "values": {"curie_temperature_K": null, "mean_field_temperature_K": null, "curie_weiss_temperature_K": 10, "model_keeps_the_order": false, "magnon_bandwidth_meV": null, "mean_spins_with_what_they_induce_μB": {"Sc1": 0.11, "Sc4": 0.06}, "chief_couplings": [{"pair": "Sc4–Sc4", "distance_Å": 3.1, "neighbours": 1, "J_meV": 1.15}, {"pair": "Sc4–Sc4", "distance_Å": 4.74, "neighbours": 2, "J_meV": 0.53}, {"pair": "Sc4–Sc4", "distance_Å": 5.67, "neighbours": 2, "J_meV": 1.14}, {"pair": "Sc1–Sc4", "distance_Å": 3.25, "neighbours": 2, "J_meV": 0.55}, {"pair": "Sc1–Sc4", "distance_Å": 3.39, "neighbours": 2, "J_meV": 0.53}, {"pair": "Sc1–Sc4", "distance_Å": 5.8, "neighbours": 2, "J_meV": 0.06}, {"pair": "Sc1–Sc1", "distance_Å": 3.48, "neighbours": 1, "J_meV": 0.62}, {"pair": "Sc1–Sc1", "distance_Å": 4.74, "neighbours": 2, "J_meV": -0.23}, {"pair": "Sc1–Sc1", "distance_Å": 4.78, "neighbours": 2, "J_meV": -0.13}]}, "ground_state": {"method": "r²SCAN", "program": "dft", "energy_above_hull_meV_per_atom": 49, "magnetic_order": "ferromagnetic", "kind_of_order_is_decided_in_this_method": false}, "notes_on_the_results": {"notes": ["No d or f shell in it has a moment of over 0.25 μB, so the model takes the atoms with the largest moments for its spins. Such moments needn't act as rigid spins, so its temperatures may be far off.", "In this calculation it is a metal.", "All of one atom's couplings add up to: Sc1 +1.98, Sc4 +6.82 meV. The model fades them out between 7 and 14 Å, and each sum is of the faded ones, though the chief couplings are given whole.", "Cooled in UppASD, the model ends in another collinear order, 0.25 meV per spin below this order. That gain is 10.0% of the cooled state's energy. In that state the Sc1–Sc1 pairs at 4.78 Å that are parallel in this order have a mean cosine of −1.00, and the Sc1–Sc4 pairs at 5.80 Å that are parallel in this order have a mean cosine of −1.00.", "In a classical Monte Carlo (UppASD) the cooled state orders at 14 K, against 24 K in mean field. Since that state isn't the collinear order that was calculated, neither of its temperatures is given as a value. Couplings from small turns may not hold so far from the calculated order, so they suggest only that turning some spins would lower it. Moments this small change their size as they turn, which the model leaves out, so the temperatures may be wrong by a factor of two or more.", "The remaining notes are on the crystal's structure and ground state.", "The magnetic order is undecided, since the lowest states are too close to rank with confidence. DFT often gives a metal weak moments that the real one lacks, so this one's may not be real."]}, "run_times": {"this_property": ["r²SCAN single point (11 atoms, 72 k-points, spin-polarised, light settings): 28 s on 4 vCPUs (AMD EPYC).", "r²SCAN single point with exchange couplings (11 atoms, 384 k-points, spin-polarised): 55 min on 16 vCPUs (AMD EPYC).", "UppASD, classical Heisenberg Monte Carlo temperature scan with the model's ground state (4 spins and 370 couplings per cell, supercells of some thousands of spins): 39 s on 16 vCPUs (AMD EPYC).", "Together these used 15 vCPU-hours."]}}